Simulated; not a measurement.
{"formula": "Cs3KZn2Br8", "space_group": "P-3m1", "property": "spin–orbit splittings at the band edges", "method": {"name": "r²SCAN with spin–orbit coupling", "program": "dft", "known_error": "In our tests on 11 semiconductors with no atom heavier than tellurium, r²SCAN's split-off energies were typically 5% under the measured ones (in Carrier and Wei, arXiv:cond-mat/0403409), while its gaps are usually too narrow, and its spin splittings have had only one test against measurement (Sakano et al., arXiv:1205.3005)."}, "notes": ["The bands, and so the gap, were made self-consistent with spin–orbit coupling, with no atom moved.", "The crystal has an inversion, which with time reversal keeps every level twofold, so no band's spins are split.", "The remaining notes are on the crystal's structure and ground state.", "The gap of a halide in r²SCAN+rVV10 is typically 25 to 35% too narrow, by our tests."], "values": {"r²SCAN_gap_without_the_coupling_eV": 4.54, "r²SCAN_gap_with_the_coupling_eV": 4.39, "valence_top_at": "Γ", "conduction_bottom_at": "Γ", "valence_spin_splitting_meV": 0, "valence_spin_splitting_coefficient_α_eV_Å": 0, "conduction_spin_splitting_meV": 0, "conduction_spin_splitting_coefficient_α_eV_Å": 0}, "structure": {"cell": {"a": 7.787, "c": 10.033}, "sites": [["Cs", "1a", 0, 0, 0], ["Cs", "2d", "1/3", "2/3", 0.3796], ["K", "1b", 0, 0, 0.5], ["Zn", "2d", "1/3", "2/3", 0.8034], ["Br", "2d", "1/3", "2/3", 0.036], ["Br", "6i", 0.1708, 0.8292, 0.7019]], "relaxed_in": "r²SCAN+rVV10", "starting_structure": "a calculated one from the Alexandria database"}, "ground_state": {"method": "r²SCAN+rVV10", "program": "dft", "energy_above_hull_meV_per_atom": 44, "magnetic_order": "none"}, "notes_on_the_results": {"notes": ["Without the coupling, neither edge is a threefold level that lies clear of the other bands, so no split-off energy is given."]}, "run_times": {"this_property": ["r²SCAN single point, 2 runs (14 atoms): 17 s (18 k-points) and 31 s (100 k-points) on 4 vCPUs (Intel Xeon).", "r²SCAN single point with band energies, 2 runs (14 atoms, 18 k-points): 11 s (bands at 3 k-points) and 34 s (bands at 29 k-points) on 4 vCPUs (Intel Xeon).", "r²SCAN+SOC single point with band energies (14 atoms, 18 k-points, with a search for the band edges over many further k-points): 22 s on 16 vCPUs (Intel Xeon).", "Together these used 12 vCPU-minutes."]}}